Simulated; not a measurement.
{"formula": "K3AlAs2", "space_group": "P-1", "property": "point defect", "of": {"defect": "interstitial H"}, "method": {"name": "r²SCAN+rVV10 supercell at one k-point, searched from several starting structures in PBEsol, corrected for its size, and set against HSE06's band edges", "program": "VASP 6.6.1, with our DFT code for the band edges and the permittivity, and pydefect 0.10.1 for the correction", "known_error": "Hydrogen's levels were 0.07 eV from measured ones on average in eight semiconductors; formation energies were 0.5 eV off for Schottky and Frenkel pairs, nearly all in halides, and a like calculation of neutral oxygen vacancies was 0.8 eV off."}, "notes": ["Charges from +1 to −1 were calculated, in a supercell of 96 atoms whose images lie 12.6 Å apart. There, at one mean-value k-point, away from Γ, VASP relaxed twelve defect structures with PBEsol, and then, with r²SCAN+rVV10, the best at each charge that the defect held. A relaxation stops, often at its first step in the second functional, once it is predicted to gain under 4 meV more in the first or 8 meV in the second, and that gain is counted. One that runs out of steps may have up to 50 meV left. The size correction (after Kumagai and Oba) uses a static permittivity of 9.0 to 13.5 by axis.", "Only its likeliest places were calculated, so a lower one may have been missed. Only the nearest neighbours are listed, so longer bonds may be left out."], "caution": "Some of these results are doubtful; see the notes after them.", "values": {"host_band_gap_eV": 1.16, "stable_charges": [1, -1], "further_charges_may_be_stable": true, "transition_levels": [{"charges": "+1/-1", "above_valence_band_eV": 0.39, "below_conduction_band_eV": 0.77}], "formation_energy_with_fermi_level_at_valence_band_top_eV": {"+1": 0.2, "-1": 0.97}, "formation_energy_with_fermi_level_in_mid_gap_eV": 0.39, "growth_for_these_energies": {"favours_the_defect": "most", "chemical_potentials_from_elements_at_0_K_eV": {"H": -0.71}, "in_equilibrium_with": ["H₂ gas at 1000 K and 1 bar"]}}, "structure": {"cell": {"a": 8.983, "b": 12.05, "c": 15.443, "alpha": 96.96, "beta": 106.77, "gamma": 108}, "sites": [["K", "2i", 0.0122, 0.2611, 0.317], ["K", "2i", 0.0182, 0.101, 0.6941], ["K", "2i", 0.0698, 0.3923, 0.5897], ["K", "2i", 0.1531, 0.5812, 0.9757], ["K", "2i", 0.1701, 0.0747, 0.1562], ["K", "2i", 0.2157, 0.5809, 0.257], ["K", "2i", 0.3061, 0.8743, 0.9796], ["K", "2i", 0.3323, 0.7443, 0.6179], ["K", "2i", 0.3847, 0.3994, 0.8519], ["K", "2i", 0.3994, 0.8793, 0.4155], ["K", "2i", 0.4198, 0.0698, 0.7543], ["K", "2i", 0.4643, 0.4178, 0.3086], ["Al", "2i", 0.0867, 0.2318, 0.9468], ["Al", "2i", 0.1683, 0.1109, 0.5098], ["Al", "2i", 0.4173, 0.3559, 0.5088], ["Al", "2i", 0.4287, 0.2815, 0.0771], ["As", "2i", 0.1337, 0.9061, 0.54], ["As", "2i", 0.172, 0.7942, 0.1586], ["As", "2i", 0.2269, 0.373, 0.0948], ["As", "2i", 0.2775, 0.1284, 0.9315], ["As", "2i", 0.2852, 0.5112, 0.4614], ["As", "2i", 0.3023, 0.6635, 0.8147], ["As", "2i", 0.3071, 0.1582, 0.3916], ["As", "2i", 0.3661, 0.2797, 0.646]], "relaxed_in": "r²SCAN+rVV10", "starting_structure": "a measured one from the Crystallography Open Database"}, "ground_state": {"method": "r²SCAN+rVV10", "program": "our DFT code", "energy_above_hull_meV_per_atom": 0, "magnetic_order": "none"}, "notes_on_the_results": {"notes": ["Aligned by the mean electrostatic potential, HSE06's valence-band top lies 0.24 eV below r²SCAN+rVV10's, and its conduction-band bottom 0.10 eV above r²SCAN+rVV10's, whose gap is 0.81 eV with the supercell's settings. Unless it is said below, a deep level stays put while those edges move, so its depth changes by that edge's shift.", "The level (+1/−1) is where those two charges cross, but the charge 0 may be stable between them, since the search for a trapped hole found only one that has at most a quarter of its orbital on any one atom, and whose depth this method can't give. Such a carrier can still be a small polaron that one atom shares with its neighbours. By r²SCAN or r²SCAN+rVV10, with the self-interaction taken out, most that we examined had over two thirds of their orbital on seven atoms. The charge of +1 may not be stable at all, since the state at a charge of 0 may lie lower.", "At a charge of +1, it has 1 As at 1.55 Å. At a charge of −1, it has 1 Al at 1.70 Å and 1 K at 2.49 Å.", "These further numbers aren't settled. At a charge of 0 the search for a trapped hole found one that is bound by 0.40 eV, but only 18% of it lies on its leading atom. The distortion that traps the hole costs 0.19 eV, so that its light would peak at 0.57 eV.", "H₂ is taken as no richer than at 1000 K and 1 bar, and all else is at 0 K. With the Fermi level less than 0.19 eV below the conduction-band bottom its energy is below zero, so it would form until it had pushed the Fermi level back.", "Another form of this crystal is 3 meV per atom lower, so this one may be unstable to a distortion that this supercell can't hold.", "The remaining notes are on the crystal's structure and ground state.", "At its size, the gap in r²SCAN+rVV10 is typically 20 to 40% too narrow, by our tests, and can be under half the real one."]}, "run_times": {"this_property": ["Our DFT code, r²SCAN single point, 2 runs (48 atoms): 19 s (8 k-points) and 29 s (30 k-points) on 16 vCPUs.", "Our DFT code, r²SCAN single point with band energies, 3 runs (48 atoms, 18 k-points): from 20 s (bands at 7 k-points) to 2.4 min (bands at 94 k-points) on 16 vCPUs, summing to 3.6 min.", "Our DFT code, HSE06 single point (48 atoms, 4 k-points): 14 min on 32 vCPUs (Intel Xeon).", "Our DFT code, r²SCAN DFPT Γ-point phonons, permittivity and Born charges with their ground state (48 atoms, 18 k-points, further k-points of its own for the field's response): 93 min on 16 vCPUs (Intel Xeon).", "pydefect, finite-size charge corrections, 17 runs: 2 to 3 s each on 4 vCPUs (AMD EPYC), summing to 41 s.", "Its runs, timed or not, include those on the perfect crystal, and any on an element, but not those behind its hull of competing phases."]}}